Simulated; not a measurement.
{"formula": "AgAu3Si", "space_group": "Amm2", "property": "relaxed structure and formation energy", "method": {"name": "r²SCAN", "program": "dft", "known_error": "On alloys and other crystals with few anions or none in our tests, it missed measured formation enthalpies by 0.05 eV per atom and volumes by 1.5% on average. Its competing phases and elements may have used any of our builds. Put on one zero, their energies agreed within 0.13 meV per atom in nine of ten, but about one magnetic run in fifty ended in another state."}, "notes": ["A learned potential took the relaxation's first steps, and DFT finished it. No distortion of lower symmetry was looked for, except any that an order of spins or orbitals brings, so the crystal may be unstable against one.", "The values with spin–orbit coupling rest on a further run, with no atom moved. All the others leave it out.", "The hull is built from a list of measured and predicted phases of these elements, in the same method. Most of those were relaxed by a learned potential and then loosely by DFT, which in a few left the potential's cell as it was.", "In our tests the cohesive energies of 22 transition metals missed by 0.4 eV per atom on average, and a compound carries its elements' errors in proportion.", "The states at the Fermi level are averaged over about 0.1 eV.", "A label such as Ag1 counts that element's sites, in the structure's order.", "The formation energy is relative to fcc Ag, fcc Au and diamond Si.", "Our list of phases has no other structure of this formula, so none was compared."], "values": {"formation_energy_eV_per_atom": 0.062, "energy_above_hull_meV_per_atom": 110, "cohesive_energy_eV_per_atom": 3.5, "band_gap_eV": 0.0, "states_at_fermi_level_per_eV_per_atom": 0.29, "unenhanced_sommerfeld_coefficient_mJ_per_K2_per_mol_of_atoms": 0.69, "density_g_per_cm3": 12.99, "volume_Å3_per_atom": 18.59, "magnetic_order": "none", "formation_energy_with_spin_orbit_eV_per_atom": 0.057, "band_gap_with_spin_orbit_eV": 0.0, "states_at_fermi_level_with_spin_orbit_per_eV_per_atom": 0.31, "dimensions_of_bonding": 3, "is_polar": true, "nearest_neighbours_Å": {"Au–Si": 2.37, "Ag–Au": 2.86}, "neighbours": {"Ag1": "8 Au (4 at 2.86, 2 at 3.20 and 2 at 3.28 Å) and 2 Ag at 2.93 Å", "Ag2": "8 Au (4 at 2.86 and 4 at 2.87 Å) and 2 Ag at 2.93 Å", "Au1": "2 Si at 2.54 Å, 5 Au (1 at 2.79, 2 at 2.92 and 2 at 2.93 Å) and 3 Ag (2 at 2.87 and 1 at 3.20 Å)", "Au2": "2 Si at 2.47 Å (73° apart), 3 Au (1 at 2.80 and 2 at 2.93 Å) and 3 Ag (2 at 2.86 and 1 at 3.28 Å)", "Au3": "2 Si at 2.37 and 2.86 Å, 2 Ag at 2.86 Å and 4 Au (2 at 2.92 and 2 at 2.93 Å)", "Si": "6 Au (5 at 2.37 to 2.54 and 1 at 2.86 Å)"}, "shortest_distances_of_other_pairs_Å": {"Si–Si": 2.93, "Ag–Si": 3.73}, "lowest_mixture_of_other_formulas": [{"formula": "AgAu3", "space_group": "Pm-3m", "share_of_atoms": 0.8, "formation_energy_eV_per_atom": -0.06, "structure_is_from": "the Materials Project"}, {"formula": "Si", "share_of_atoms": 0.2}], "energy_above_that_mixture_meV_per_atom": 110}, "structure": {"cell": {"a": 2.926, "b": 12.814, "c": 9.915}, "sites": [["Ag", "2a", 0, 0, 0], ["Ag", "2b", 0.5, 0, 0.4961], ["Au", "4d", 0, 0.1087, 0.2902], ["Au", "4d", 0, 0.1091, 0.7004], ["Au", "4e", 0.5, 0.1869, 0.0567], ["Si", "4e", 0.5, 0.2311, 0.8249]], "relaxed_in": "r²SCAN", "before_relaxation": {"source": "a calculated one from the Alexandria database", "space_group": "Amm2", "cell": {"a": 2.89, "b": 13.201, "c": 10.027}, "sites": [["Ag", "2a", 0, 0, 0], ["Ag", "2b", 0.5, 0, 0.4916], ["Au", "4d", 0, 0.1071, 0.2824], ["Au", "4d", 0, 0.1079, 0.6986], ["Au", "4e", 0.5, 0.1884, 0.0483], ["Si", "4e", 0.5, 0.2344, 0.8172]]}}, "notes_on_the_results": {"notes": ["Without a learned potential's first steps, DFT ends in a similar structure, which isn't clearly lower.", "No lower state came from starting with parallel spins.", "Its electrons could fill whole bands, but these overlap the next by at least 1.76 eV."]}, "run_times": {"relaxation_and_ground_state": ["The learned potential PET-MAD, first guess at the structure, which DFT may not use (10 atoms): 17 s on 4 vCPUs (AMD EPYC).", "r²SCAN single point, 10 runs (10 atoms): from 21 s (180 k-points, light settings) to 51 s (450 k-points) on 4 vCPUs (Intel Xeon), summing to 6.3 min.", "r²SCAN relaxation, 5 runs (10 atoms): from 10 s (450 k-points, 5 steps) to 27 s (192 k-points, 9 steps) on 16 vCPUs, summing to 1.8 min.", "r²SCAN relaxation (10 atoms, 90 k-points, 7 steps): 54 s on 4 vCPUs (Intel Xeon).", "r²SCAN single point with band energies (10 atoms, 224 k-points, bands at 214 k-points): 60 s on 16 vCPUs (Intel Xeon).", "r²SCAN single point with density of states (10 atoms, 108 k-points, 864-point k-mesh for the density of states): 19 s on 16 vCPUs (Intel Xeon).", "r²SCAN+SOC single point with density of states (10 atoms, 108 k-points, 864-point k-mesh for the density of states): 74 s on 16 vCPUs (Intel Xeon).", "Together these used 99 vCPU-minutes."]}}